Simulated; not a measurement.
{"formula": "Sc2Pd3Ge2", "space_group": "C2/m", "property": "plasma frequency and Fermi velocity", "method": {"name": "r²SCAN", "program": "The DFT code and BoltzTraP2 26.3.1", "known_error": "In our tests on 28 metals, its plasma frequencies missed the measured ones by 13% in the median and were mostly too high, most of all in the magnets Fe and FeSn, at 1.7 and 2.6 times the measured."}, "notes": ["BoltzTraP2 interpolated the bands from 1307 irreducible k-points. The sums over the Fermi surface are at 300 K, without spin–orbit coupling. The plasma frequency is Drude's, unscreened. All electrons are taken to have one mean free path λ, which isn't calculated. Correlations that make electrons heavier are left out."], "values": {"plasma_frequency_eV": 2.99, "rms_fermi_velocity_1e5_m_per_s": 3.86, "resistivity_times_mean_free_path_1e-16_ohm_m2": 23.1, "lowest_plasma_frequency_eV": 2.6, "highest_plasma_frequency_eV": 3.33, "resistivity_times_mean_free_path_along_best_axis_1e-16_ohm_m2": 18.5, "resistivity_times_mean_free_path_along_worst_axis_1e-16_ohm_m2": 27.3}, "structure": {"cell": {"a": 9.786, "b": 4.026, "c": 6.11, "beta": 99.41}, "sites": [["Sc", "4i", 0.3843, 0, 0.6964], ["Pd", "2a", 0, 0, 0], ["Pd", "4i", 0.3095, 0, 0.1378], ["Ge", "4i", 0.1027, 0, 0.6472]], "relaxed_in": "r²SCAN", "starting_structure": "a calculated one from the Alexandria database"}, "ground_state": {"method": "r²SCAN", "program": "dft", "energy_above_hull_meV_per_atom": 89, "magnetic_order": "none"}, "notes_on_the_results": {"notes": ["The plasma frequency is 3.33 eV along b, 3.01 at 11° from the normal to the ab plane and 2.60 at 11° from a, with a root mean square of 2.99. On their own k-mesh, these sums have 0.39 states per eV and atom at the Fermi level.", "The resistivity times λ is 18.5 × 10⁻¹⁶ Ω m² along b, 25.4 at 24° from the normal to the ab plane and 27.3 at 6° from [10−1], with a harmonic mean of 23.1."]}, "run_times": {"this_property": ["r²SCAN single point with band energies, 5 runs (7 atoms, 400 k-points): from 7 s (bands at 186 k-points) to 34 s (bands at 1,307 k-points) on 16 vCPUs, summing to 86 s.", "BoltzTraP2, band interpolation and Boltzmann transport, 3 runs (7 atoms): from 3 s (4 bands, 186 irreducible k-points) to 10 s (5 bands, 1,307 irreducible k-points) on 4 vCPUs (AMD EPYC), summing to 18 s.", "Together these used 24 vCPU-minutes."]}}